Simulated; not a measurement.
{"formula": "Hf2AgZn16", "space_group": "R3m", "property": "orbital make-up of the electronic states", "method": {"name": "r²SCAN, with Löwdin's projections of the states", "program": "our DFT code", "known_error": "In our tests on 61 crystals, our DFT code and VASP agreed within 0.05 eV on a centre and 1 point on a share nine times in ten, but another choice of orbitals often changes a share by 10 to 60% of itself, and typically moves a centre by 0.1 eV, or by 0.3 for an early metal's d and 0.7 for a metal's p."}, "notes": ["Our DFT code projects the states on free atoms' orbitals, made orthogonal by Löwdin's method, and our own script averages over energy, so counts and shares are approximate.", "A shell's centre is the mean energy of the middle 80% of its filled states, over all its element's atoms, and its marks are the means around their 10% and 90% points. Its count includes its share of the bonds, so a formally empty shell has one too.", "In our tests against measurement (in arXiv:1505.05245 and arXiv:2007.11150), r²SCAN put the d states of Zn and Cd 1.6 to 3.2 eV too high.", "Energies are from the Fermi level, and states are counted down to −12 eV, or −17 for Hf 5d and Zn 3d. A shell may have gaps between its marks, so its centre is a mean and needn't be a level. Weight in a distant band can pull a mark far out, and the centre too.", "Densities of states are of both spins, and are converged to about 5%, except beside narrow peaks and in dips. Those at the Fermi level are averaged over about 0.1 eV, so beside a steep edge they take in its tail.", "These states are calculated without spin–orbit coupling, which would split Hf 5d."], "caution": "Some of these results are doubtful; see the notes after them.", "structure": {"cell": {"a": 8.709, "c": 12.777}, "sites": [["Hf", "3a", 0, 0, 0], ["Hf", "3a", 0, 0, 0.3229], ["Ag", "3a", 0, 0, 0.5641], ["Zn", "3a", 0, 0, 0.7717], ["Zn", "9b", 0.1608, 0.8392, 0.1469], ["Zn", "9b", 0.168, 0.832, 0.4961], ["Zn", "9b", 0.1735, 0.8265, 0.8449], ["Zn", "18c", 0.0302, 0.3632, 0.3293]], "relaxed_in": "r²SCAN", "starting_structure": "a calculated one from the Alexandria database"}, "values": {"filled_shells": {"Hf 5d": {"electrons_per_atom": 3.9, "centre_eV": -2.13, "lower_mark_eV": -6.6, "upper_mark_eV": -0.4}, "Ag 4d": {"electrons_per_atom": 9.8, "centre_eV": -5.53, "lower_mark_eV": -7.1, "upper_mark_eV": -4.5}, "Zn 3d": {"electrons_per_atom": 10.0, "centre_eV": -7.99, "lower_mark_eV": -8.8, "upper_mark_eV": -7.3}}, "states_at_the_fermi_level_per_eV_per_atom": 0.21, "mean_states_per_eV_per_atom_in_ranges_from_the_fermi_level": {"−1.5 to 0 eV": 0.31, "−0.3 to 0 eV": 0.23, "0 to 0.3 eV": 0.23, "0 to 1.5 eV": 0.26}, "shares_at_the_fermi_level_percent": {"Hf 5d": 43, "Zn 3d": 2, "Ag 4d": 1, "the rest": 54}, "states_at_the_fermi_level_per_eV_per_atom_of_its_element": {"Hf 5d": 0.84, "Ag 4d": 0.024, "Zn 3d": 0.006}}, "ground_state": {"method": "r²SCAN", "program": "our DFT code", "energy_above_hull_meV_per_atom": 20, "magnetic_order": "none"}, "notes_on_the_results": {"notes": ["Within 1.5 eV of the Fermi level the density of states, per eV and atom and averaged over about 0.1 eV, is highest (0.41) at the upper end of that range. Within 1.5 eV of the Fermi level it is lowest (0.20) at −0.05 eV.", "The rest of the states lies in shells that aren't named, such as most elements' outer s, or in no orbital, as between the atoms. At the Fermi level it is so large that the named shells are a poor description. Most metals' empty p shells aren't projected on, so their neighbours' counts and shares take in part of that weight."]}, "run_times": {"this_property": ["Our DFT code, r²SCAN single point with density of states (19 atoms, 6×6×6 k-mesh, 10×10×10 k-mesh for the density of states): 50 s on 16 vCPUs (AMD EPYC)."]}}